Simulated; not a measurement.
{"material": "amorphous Y₂O₃ on Si", "family": "amorphous oxides melted in DFT on cubic channels", "design": {"channel": "Si", "host": "Y", "guest": null, "share": 0.4, "nitrogen": 0}, "what": "one periodic stack of amorphous Y₂O₃ and Si(001), with two interfaces", "formula": "Y44O82Si88", "method": "A stack is periodic, with two abrupt interfaces on Si(001), and has no native oxide, interlayer, hydrogen or fixed charge. The insulator has just enough extra anions to take the electrons of the faces' cut bonds. The insulator was first melted and quenched between the faces by the learned potential PET-MAD. It was melted again by Langevin dynamics in r²SCAN (420 eV, Γ point, steps of 3 fs, every mass set to 25 u), for 3.6 ps at 4500 K, and cooled over 8.1 ps. The channel was held as the potential had left it, and its outer three planes were freed below 1100 K. Then r²SCAN relaxed it for up to about eight steps at one k-point, with the channel's inner planes held, and lined up the two sides by the potentials at their atoms. The insulator's edges are medians over 6 cells of the glass alone, which PET-MAD quenched and r²SCAN relaxed. They are from PBE0 with 1/ε∞ of exact exchange, in one snapshot of PET-MAD's zero-point and 300 K vibrations. The channel's edges are HSE06's at r²SCAN's lattice, with the valence edge raised as spin–orbit coupling raises r²SCAN's. The code is our DFT code, but for the channel's lattice and spin–orbit shift and the glass's ε∞, which are VASP's.", "check_against_measurements": {"summary": "This method failed its check, on eight pairs whose measured values were already known, all by internal photoemission in one group. The insulator's conduction edge over the channel's valence edge was 0.46 eV off about its mean miss (root mean square), where 0.35 was asked. The same stacks gave about 0.6 without the DFT melt, and one value for every pair would give 0.22. The edge lay 0.4 eV too low on silicon, on average, with ZrO₂'s 0.9 eV too low, and 0.4 eV too high on Ge and GaAs. Barriers for holes weren't scored. The channel's gap, which the barrier for electrons subtracts, is unchecked, as are the density, the permittivity and the bonds.", "properties": {}}, "caveats": ["The channel's faces keep much of the shape that the potential gave them. In trials, about three quarters of silicon's bonds to the insulator outlasted the DFT melt, and a third of Ge's and GaAs's. A silica-rich glass may melt only in part, as half or more of a silica layer's bonds outlasted it too.", "A stack has a gap if r²SCAN gives it over 0.3 eV at its one k-point. The others are averaged in, and the mean is unsound if they are the majority.", "By our own rule, a cell is partly crystallised if its cations' strongest Bragg peak is over half a perfect crystal's. Glassy ones have 0.15 to 0.4 of it, and some lie between.", "The hybrid's gaps of these glasses can miss those of real films by about 2 eV either way. Silica's is 9.9 eV against a measured 8.9 (Afanas'ev and Stesmans, 2000)."], "caution": "Some of these results are doubtful; see the notes after them.", "against_photoemission": "In this design's mean, the insulator's conduction edge over the channel's valence edge is 0.25 eV below the median of 2 series of measurements (whose values span 0.4 eV), and the barrier for holes is within 0.1 eV of the median of 2 series of measurements (whose values span 0.8 eV). Without the DFT melt, the insulator's conduction edge over the channel's valence edge is 0.16 eV below the median of 2 series of measurements (whose values span 0.4 eV), and the barrier for holes is 0.18 eV below the median of 2 series of measurements (whose values span 0.8 eV).", "this_stack": {"electron_barrier_ev": 1.477, "hole_barrier_ev": 2.869, "r2scan_gap_at_one_k_point_ev": 1.247}, "mean_of_all_stacks": {"electron_barrier_ev": 1.547, "hole_barrier_ev": 2.798, "percent_with_a_gap": 100.0}, "partly_crystallised": false, "strongest_bragg_peak_of_the_cations": 0.306, "mean_atom_of_the_channel_faces": {"bonds_to_insulator_anions": 2.0, "bonds_to_insulator_cations": 0.0, "bonds_along_the_face": 0.0, "share_with_under_four_bonds": 0.0}, "largest_force_left_ev_angstrom": 0.061, "without_the_dft_melt": {"electron_barrier_ev": 1.547, "hole_barrier_ev": 2.799}, "share_of_face_bonds_that_outlasted_the_dft_melt": 0.75, "share_of_insulator_bonds_that_outlasted_it": 0.19, "oxygen_oxygen_bonds": 0, "structure_from_learned_potential": {"lattice_angstrom": [[10.88, 0.0, 0.0], [0.0, 10.88, 0.0], [0.0, 0.0, 30.967]], "sites_fractional": [["Si", 0.9802, 0.9878, 0.4311], ["Si", 0.2722, 0.2626, 0.4444], ["Si", 0.9784, 0.4759, 0.443], ["Si", 0.2548, 0.7764, 0.4425], ["Si", 0.4642, 0.9863, 0.4435], ["Si", 0.7755, 0.2644, 0.436], ["Si", 0.4682, 0.4869, 0.4452], ["Si", 0.7759, 0.7751, 0.4405], ["Si", 0.1279, 0.3737, 0.4], ["Si", 0.3714, 0.126, 0.3961], ["Si", 0.1247, 0.8748, 0.393], ["Si", 0.3637, 0.626, 0.3993], ["Si", 0.6196, 0.3798, 0.4001], ["Si", 0.8749, 0.1296, 0.3892], ["Si", 0.6167, 0.8759, 0.401], ["Si", 0.8772, 0.6246, 0.3976], ["Si", 0.0072, 0.2546, 0.3508], ["Si", 0.2491, 0.0026, 0.3508], ["Si", 0.9999, 0.7461, 0.3511], ["Si", 0.2463, 0.5004, 0.3531], ["Si", 0.5019, 0.2511, 0.3531], ["Si", 0.7421, 0.9969, 0.352], ["Si", 0.4978, 0.7472, 0.3545], ["Si", 0.747, 0.5012, 0.3535], ["Si", 0.125, 0.125, 0.3074], ["Si", 0.375, 0.375, 0.3074], ["Si", 0.125, 0.625, 0.3074], ["Si", 0.375, 0.875, 0.3074], ["Si", 0.625, 0.125, 0.3074], ["Si", 0.875, 0.375, 0.3074], ["Si", 0.625, 0.625, 0.3074], ["Si", 0.875, 0.875, 0.3074], ["Si", 0.0, 0.0, 0.2635], ["Si", 0.25, 0.25, 0.2635], ["Si", 0.0, 0.5, 0.2635], ["Si", 0.25, 0.75, 0.2635], ["Si", 0.5, 0.0, 0.2635], ["Si", 0.75, 0.25, 0.2635], ["Si", 0.5, 0.5, 0.2635], ["Si", 0.75, 0.75, 0.2635], ["Si", 0.125, 0.375, 0.2196], ["Si", 0.375, 0.125, 0.2196], ["Si", 0.125, 0.875, 0.2196], ["Si", 0.375, 0.625, 0.2196], ["Si", 0.625, 0.375, 0.2196], ["Si", 0.875, 0.125, 0.2196], ["Si", 0.625, 0.875, 0.2196], ["Si", 0.875, 0.625, 0.2196], ["Si", 0.0, 0.25, 0.1757], ["Si", 0.25, 0.0, 0.1757], ["Si", 0.0, 0.75, 0.1757], ["Si", 0.25, 0.5, 0.1757], ["Si", 0.5, 0.25, 0.1757], ["Si", 0.75, 0.0, 0.1757], ["Si", 0.5, 0.75, 0.1757], ["Si", 0.75, 0.5, 0.1757], ["Si", 0.125, 0.125, 0.1317], ["Si", 0.375, 0.375, 0.1317], ["Si", 0.125, 0.625, 0.1317], ["Si", 0.375, 0.875, 0.1317], ["Si", 0.625, 0.125, 0.1317], ["Si", 0.875, 0.375, 0.1317], ["Si", 0.625, 0.625, 0.1317], ["Si", 0.875, 0.875, 0.1317], ["Si", 0.0072, 0.9942, 0.0874], ["Si", 0.2501, 0.2512, 0.088], ["Si", 0.0011, 0.5, 0.0868], ["Si", 0.2512, 0.7513, 0.0855], ["Si", 0.5, 0.0011, 0.087], ["Si", 0.7498, 0.2507, 0.0862], ["Si", 0.5053, 0.4965, 0.0872], ["Si", 0.7539, 0.7472, 0.0904], ["Si", 0.1292, 0.3775, 0.0425], ["Si", 0.3758, 0.1307, 0.0429], ["Si", 0.1315, 0.8758, 0.038], ["Si", 0.3863, 0.6285, 0.0443], ["Si", 0.632, 0.3785, 0.0392], ["Si", 0.8799, 0.1206, 0.0462], ["Si", 0.6362, 0.8746, 0.0476], ["Si", 0.878, 0.6311, 0.0443], ["Si", 0.016, 0.2274, 0.0025], ["Si", 0.2375, 0.0297, 0.9953], ["Si", 0.9778, 0.7701, 0.9968], ["Si", 0.2773, 0.4915, 0.0011], ["Si", 0.4793, 0.2748, 0.9976], ["Si", 0.775, 0.979, 0.0027], ["Si", 0.536, 0.7355, 0.0029], ["Si", 0.7431, 0.5299, 0.9972], ["Y", 0.5159, 0.0127, 0.939], ["Y", 0.1327, 0.0467, 0.5361], ["O", 0.9583, 0.171, 0.5477], ["O", 0.3, 0.5191, 0.5607], ["O", 0.0478, 0.9684, 0.8667], ["O", 0.6792, 0.4097, 0.5354], ["O", 0.7327, 0.4327, 0.8557], ["O", 0.9516, 0.6013, 0.7577], ["O", 0.4852, 0.8124, 0.9614], ["O", 0.24, 0.0606, 0.6732], ["Y", 0.0987, 0.3628, 0.8362], ["Y", 0.2232, 0.9743, 0.825], ["O", 0.3859, 0.073, 0.7979], ["Y", 0.5503, 0.4888, 0.8287], ["O", 0.4548, 0.6929, 0.8235], ["O", 0.1962, 0.1748, 0.588], ["Y", 0.4736, 0.722, 0.7444], ["O", 0.2269, 0.5455, 0.956], ["O", 0.0242, 0.0394, 0.4769], ["O", 0.7498, 0.9838, 0.8149], ["O", 0.3007, 0.4051, 0.6456], ["Y", 0.0945, 0.7217, 0.7291], ["O", 0.8294, 0.3144, 0.6091], ["O", 0.1767, 0.3718, 0.7657], ["O", 0.9451, 0.897, 0.5545], ["O", 0.1113, 0.7091, 0.5798], ["O", 0.068, 0.4035, 0.5822], ["Y", 0.4559, 0.4687, 0.6061], ["O", 0.1639, 0.3361, 0.91], ["O", 0.2454, 0.7726, 0.8749], ["O", 0.1848, 0.7371, 0.4868], ["Y", 0.4814, 0.9744, 0.555], ["O", 0.6426, 0.1241, 0.692], ["O", 0.1013, 0.7759, 0.8051], ["O", 0.4556, 0.0205, 0.6218], ["O", 0.8568, 0.7605, 0.8467], ["O", 0.1886, 0.1745, 0.8419], ["Y", 0.5659, 0.0991, 0.8325], ["O", 0.2876, 0.4492, 0.8401], ["O", 0.942, 0.2588, 0.8733], ["Y", 0.8365, 0.0397, 0.5197], ["Y", 0.6004, 0.3139, 0.7179], ["O", 0.4957, 0.0601, 0.4878], ["O", 0.7025, 0.1667, 0.8747], ["O", 0.8739, 0.368, 0.4559], ["O", 0.4263, 0.2858, 0.569], ["Y", 0.6542, 0.6185, 0.5347], ["O", 0.0155, 0.5164, 0.4917], ["O", 0.2779, 0.9211, 0.5617], ["Y", 0.3653, 0.3768, 0.9039], ["O", 0.8176, 0.4825, 0.9551], ["O", 0.9155, 0.0505, 0.6456], ["O", 0.7686, 0.7263, 0.4897], ["Y", 0.9832, 0.7028, 0.5267], ["O", 0.8653, 0.8487, 0.7377], ["O", 0.1185, 0.5429, 0.691], ["Y", 0.4246, 0.7305, 0.8979], ["O", 0.4728, 0.287, 0.8494], ["Y", 0.0498, 0.0562, 0.7058], ["Y", 0.9846, 0.4085, 0.7278], ["Y", 0.8842, 0.3891, 0.5413], ["O", 0.0432, 0.2528, 0.6875], ["O", 0.8789, 0.8806, 0.984], ["Y", 0.2928, 0.4495, 0.7158], ["O", 0.3805, 0.3647, 0.4626], ["O", 0.2825, 0.6451, 0.7487], ["O", 0.5663, 0.894, 0.766], ["Y", 0.372, 0.0254, 0.7277], ["O", 0.2225, 0.2055, 0.4901], ["O", 0.3924, 0.2328, 0.7171], ["Y", 0.755, 0.4856, 0.6362], ["Y", 0.6541, 0.8109, 0.8266], ["O", 0.3456, 0.6928, 0.6217], ["O", 0.3045, 0.011, 0.9492], ["O", 0.0341, 0.5521, 0.8691], ["O", 0.9174, 0.0916, 0.7634], ["O", 0.7803, 0.4397, 0.7074], ["Y", 0.0395, 0.7664, 0.8834], ["Y", 0.8286, 0.2096, 0.8146], ["O", 0.955, 0.2761, 0.9577], ["Y", 0.2647, 0.8826, 0.638], ["Y", 0.3552, 0.1961, 0.6382], ["Y", 0.3098, 0.7159, 0.5472], ["O", 0.5122, 0.7821, 0.5545], ["O", 0.5102, 0.5609, 0.4873], ["Y", 0.5756, 0.251, 0.5208], ["O", 0.8511, 0.5833, 0.561], ["O", 0.7127, 0.895, 0.6297], ["Y", 0.3448, 0.2751, 0.7942], ["O", 0.1189, 0.1245, 0.9825], ["O", 0.8623, 0.6594, 0.6573], ["Y", 0.253, 0.6363, 0.8188], ["O", 0.7366, 0.1872, 0.4786], ["O", 0.6623, 0.0944, 0.5575], ["O", 0.5063, 0.2243, 0.9487], ["O", 0.4678, 0.436, 0.7627], ["Y", 0.7242, 0.0101, 0.7412], ["O", 0.1774, 0.9746, 0.7572], ["O", 0.9302, 0.3748, 0.7953], ["O", 0.5743, 0.365, 0.6498], ["Y", 0.2349, 0.3384, 0.5458], ["Y", 0.0401, 0.4805, 0.9369], ["Y", 0.1578, 0.5524, 0.6202], ["Y", 0.7826, 0.6587, 0.7222], ["Y", 0.0805, 0.1497, 0.9049], ["O", 0.4022, 0.8496, 0.6927], ["Y", 0.9384, 0.9093, 0.8014], ["O", 0.6093, 0.598, 0.6043], ["O", 0.6971, 0.0383, 0.9642], ["O", 0.635, 0.6316, 0.9851], ["Y", 0.5493, 0.7732, 0.6368], ["Y", 0.7721, 0.3098, 0.9113], ["O", 0.4778, 0.5397, 0.8954], ["Y", 0.8621, 0.5603, 0.8223], ["O", 0.3629, 0.8776, 0.4575], ["O", 0.3763, 0.3831, 0.9848], ["O", 0.8677, 0.896, 0.4493], ["O", 0.655, 0.1954, 0.7772], ["Y", 0.0092, 0.2285, 0.6187], ["O", 0.5277, 0.9164, 0.8763], ["O", 0.0147, 0.7015, 0.9518], ["O", 0.5955, 0.6667, 0.6946], ["Y", 0.7152, 0.0986, 0.6287], ["O", 0.085, 0.8481, 0.6714], ["O", 0.6841, 0.6307, 0.7914], ["Y", 0.9113, 0.8396, 0.6279]]}, "structure_after_r2scan_melt": {"lattice_angstrom": [[10.88, 0.0, 0.0], [0.0, 10.88, 0.0], [0.0, 0.0, 30.967]], "sites_fractional": [["Si", 0.9818, 0.9826, 0.4387], ["Si", 0.2718, 0.2914, 0.4469], ["Si", 0.9623, 0.4922, 0.4396], ["Si", 0.264, 0.771, 0.4392], ["Si", 0.4743, 0.9787, 0.4421], ["Si", 0.7645, 0.2667, 0.4366], ["Si", 0.4806, 0.4984, 0.4403], ["Si", 0.7653, 0.7847, 0.4419], ["Si", 0.1256, 0.3868, 0.4005], ["Si", 0.3674, 0.1338, 0.4009], ["Si", 0.1248, 0.8756, 0.3945], ["Si", 0.3674, 0.6285, 0.3951], ["Si", 0.622, 0.38, 0.3968], ["Si", 0.872, 0.1229, 0.3947], ["Si", 0.6218, 0.8807, 0.3971], ["Si", 0.8621, 0.6353, 0.3954], ["Si", 0.0067, 0.2501, 0.3534], ["Si", 0.2515, 0.0012, 0.3515], ["Si", 0.9995, 0.7491, 0.3514], ["Si", 0.2465, 0.5017, 0.3522], ["Si", 0.497, 0.2499, 0.3534], ["Si", 0.7462, 0.9998, 0.3511], ["Si", 0.5001, 0.7506, 0.3517], ["Si", 0.7476, 0.5003, 0.3519], ["Si", 0.125, 0.125, 0.3074], ["Si", 0.375, 0.375, 0.3074], ["Si", 0.125, 0.625, 0.3074], ["Si", 0.375, 0.875, 0.3074], ["Si", 0.625, 0.125, 0.3074], ["Si", 0.875, 0.375, 0.3074], ["Si", 0.625, 0.625, 0.3074], ["Si", 0.875, 0.875, 0.3074], ["Si", 0.0, 0.0, 0.2635], ["Si", 0.25, 0.25, 0.2635], ["Si", 0.0, 0.5, 0.2635], ["Si", 0.25, 0.75, 0.2635], ["Si", 0.5, 0.0, 0.2635], ["Si", 0.75, 0.25, 0.2635], ["Si", 0.5, 0.5, 0.2635], ["Si", 0.75, 0.75, 0.2635], ["Si", 0.125, 0.375, 0.2196], ["Si", 0.375, 0.125, 0.2196], ["Si", 0.125, 0.875, 0.2196], ["Si", 0.375, 0.625, 0.2196], ["Si", 0.625, 0.375, 0.2196], ["Si", 0.875, 0.125, 0.2196], ["Si", 0.625, 0.875, 0.2196], ["Si", 0.875, 0.625, 0.2196], ["Si", 0.0, 0.25, 0.1757], ["Si", 0.25, 0.0, 0.1757], ["Si", 0.0, 0.75, 0.1757], ["Si", 0.25, 0.5, 0.1757], ["Si", 0.5, 0.25, 0.1757], ["Si", 0.75, 0.0, 0.1757], ["Si", 0.5, 0.75, 0.1757], ["Si", 0.75, 0.5, 0.1757], ["Si", 0.125, 0.125, 0.1317], ["Si", 0.375, 0.375, 0.1317], ["Si", 0.125, 0.625, 0.1317], ["Si", 0.375, 0.875, 0.1317], ["Si", 0.625, 0.125, 0.1317], ["Si", 0.875, 0.375, 0.1317], ["Si", 0.625, 0.625, 0.1317], ["Si", 0.875, 0.875, 0.1317], ["Si", 0.0015, 0.9954, 0.0853], ["Si", 0.2457, 0.2515, 0.088], ["Si", 0.0005, 0.5001, 0.086], ["Si", 0.2476, 0.7496, 0.0839], ["Si", 0.4992, 0.0004, 0.0877], ["Si", 0.7503, 0.2521, 0.0858], ["Si", 0.5012, 0.4978, 0.086], ["Si", 0.7519, 0.7431, 0.0893], ["Si", 0.1224, 0.3719, 0.0414], ["Si", 0.376, 0.1275, 0.0437], ["Si", 0.1266, 0.8777, 0.0373], ["Si", 0.3748, 0.6195, 0.0405], ["Si", 0.6304, 0.3732, 0.0396], ["Si", 0.8727, 0.1205, 0.0426], ["Si", 0.6286, 0.8759, 0.0473], ["Si", 0.8779, 0.6295, 0.0426], ["Si", 0.0115, 0.2275, 0.9973], ["Si", 0.2336, 0.0329, 0.9963], ["Si", 0.9792, 0.7703, 0.9948], ["Si", 0.2769, 0.4672, 0.9983], ["Si", 0.4845, 0.2594, 0.9962], ["Si", 0.7701, 0.9759, 0.0009], ["Si", 0.5215, 0.7422, 0.0023], ["Si", 0.7323, 0.5295, 0.9984], ["Y", 0.5019, 0.9958, 0.9247], ["Y", 0.221, 0.7107, 0.5538], ["O", 0.9613, 0.3454, 0.5724], ["O", 0.1568, 0.1507, 0.5801], ["O", 0.019, 0.7069, 0.9497], ["O", 0.6335, 0.3689, 0.5482], ["O", 0.7359, 0.2309, 0.7847], ["O", 0.0071, 0.101, 0.8823], ["O", 0.5631, 0.3134, 0.8544], ["O", 0.7988, 0.5761, 0.5647], ["Y", 0.8185, 0.9692, 0.8978], ["Y", 0.1506, 0.0568, 0.73], ["O", 0.2163, 0.3755, 0.6334], ["Y", 0.13, 0.4123, 0.6987], ["O", 0.7655, 0.769, 0.748], ["O", 0.0592, 0.8649, 0.5625], ["Y", 0.4205, 0.6034, 0.8118], ["O", 0.2543, 0.7458, 0.7905], ["O", 0.0511, 0.0373, 0.4801], ["O", 0.3334, 0.4133, 0.815], ["O", 0.2153, 0.2484, 0.4927], ["Y", 0.9072, 0.1406, 0.8171], ["O", 0.0356, 0.8347, 0.7232], ["O", 0.0466, 0.5941, 0.6699], ["O", 0.9126, 0.6773, 0.8254], ["O", 0.5053, 0.7101, 0.6631], ["O", 0.8445, 0.4627, 0.758], ["Y", 0.3369, 0.5496, 0.6356], ["O", 0.8343, 0.4253, 0.864], ["O", 0.3259, 0.9358, 0.726], ["O", 0.1991, 0.7318, 0.4844], ["Y", 0.5252, 0.8005, 0.5216], ["O", 0.7454, 0.4583, 0.6492], ["O", 0.3898, 0.0351, 0.8613], ["O", 0.6591, 0.9343, 0.6896], ["O", 0.6286, 0.9487, 0.8687], ["O", 0.2387, 0.2451, 0.8846], ["Y", 0.2503, 0.2335, 0.8117], ["O", 0.2048, 0.2655, 0.7412], ["O", 0.762, 0.7598, 0.8954], ["Y", 0.9163, 0.7089, 0.5294], ["Y", 0.3236, 0.1908, 0.6301], ["O", 0.6167, 0.8428, 0.5849], ["O", 0.5548, 0.4546, 0.9251], ["O", 0.7203, 0.2304, 0.4847], ["O", 0.405, 0.2666, 0.567], ["Y", 0.8147, 0.3984, 0.5256], ["O", 0.2679, 0.5117, 0.5612], ["O", 0.3349, 0.8919, 0.5523], ["Y", 0.9987, 0.4921, 0.8107], ["O", 0.7828, 0.5004, 0.9495], ["O", 0.2386, 0.7444, 0.6344], ["O", 0.7197, 0.7496, 0.4914], ["Y", 0.1668, 0.3411, 0.5545], ["O", 0.8759, 0.9372, 0.8228], ["O", 0.9647, 0.3211, 0.6692], ["Y", 0.5764, 0.6411, 0.9112], ["O", 0.2998, 0.9903, 0.9513], ["Y", 0.9293, 0.4978, 0.6202], ["Y", 0.6876, 0.4295, 0.8089], ["Y", 0.6135, 0.3158, 0.6289], ["O", 0.6851, 0.1539, 0.5861], ["O", 0.8804, 0.8826, 0.9822], ["Y", 0.3729, 0.9224, 0.7946], ["O", 0.3883, 0.3881, 0.4617], ["O", 0.0761, 0.5773, 0.7526], ["O", 0.4529, 0.2749, 0.679], ["Y", 0.5225, 0.0907, 0.7119], ["O", 0.5301, 0.0092, 0.4904], ["O", 0.7624, 0.1547, 0.8711], ["Y", 0.6579, 0.637, 0.6197], ["Y", 0.8891, 0.6076, 0.8986], ["O", 0.9688, 0.5463, 0.4886], ["O", 0.1366, 0.8326, 0.8754], ["O", 0.0753, 0.5275, 0.8764], ["O", 0.173, 0.0259, 0.8029], ["O", 0.6211, 0.6001, 0.8428], ["Y", 0.1965, 0.0247, 0.8874], ["Y", 0.591, 0.1225, 0.8243], ["O", 0.9437, 0.2826, 0.955], ["Y", 0.2073, 0.7127, 0.7218], ["Y", 0.415, 0.8517, 0.6197], ["Y", 0.4608, 0.4749, 0.5434], ["O", 0.8349, 0.7147, 0.6527], ["O", 0.5164, 0.5783, 0.4831], ["Y", 0.5713, 0.1812, 0.5317], ["O", 0.9015, 0.9854, 0.6446], ["O", 0.5127, 0.4836, 0.6141], ["Y", 0.899, 0.6323, 0.7198], ["O", 0.1269, 0.1341, 0.9814], ["O", 0.0339, 0.6396, 0.5808], ["Y", 0.0497, 0.8254, 0.8128], ["O", 0.8693, 0.3728, 0.4506], ["O", 0.5368, 0.4956, 0.7658], ["O", 0.5216, 0.1974, 0.9498], ["O", 0.5768, 0.9822, 0.7703], ["Y", 0.823, 0.2773, 0.7199], ["O", 0.465, 0.0389, 0.64], ["O", 0.2972, 0.529, 0.7069], ["O", 0.1575, 0.1059, 0.6629], ["Y", 0.1753, 0.0118, 0.5323], ["Y", 0.0479, 0.304, 0.895], ["Y", 0.4069, 0.368, 0.7406], ["Y", 0.8474, 0.9391, 0.7144], ["Y", 0.7038, 0.3195, 0.9101], ["O", 0.4335, 0.1849, 0.7724], ["Y", 0.7085, 0.7882, 0.8224], ["O", 0.4394, 0.6782, 0.5676], ["O", 0.7027, 0.0145, 0.9558], ["O", 0.6212, 0.6349, 0.9876], ["Y", 0.5768, 0.7886, 0.726], ["Y", 0.3932, 0.3926, 0.8923], ["O", 0.4903, 0.8035, 0.9545], ["Y", 0.1935, 0.6586, 0.9073], ["O", 0.379, 0.8651, 0.4552], ["O", 0.3742, 0.3581, 0.9847], ["O", 0.8895, 0.8672, 0.4536], ["O", 0.0447, 0.2945, 0.8219], ["Y", 0.0002, 0.1602, 0.6268], ["O", 0.6948, 0.1812, 0.6791], ["O", 0.2262, 0.5046, 0.9513], ["O", 0.9374, 0.1081, 0.7413], ["Y", 0.6974, 0.9929, 0.6236], ["O", 0.5104, 0.7705, 0.7926], ["O", 0.3787, 0.6057, 0.8822], ["Y", 0.0241, 0.7912, 0.631]]}, "structure_after_r2scan": {"lattice_angstrom": [[10.88, 0.0, 0.0], [0.0, 10.88, 0.0], [0.0, 0.0, 30.967]], "sites_fractional": [["Si", 0.9853, 0.9784, 0.4381], ["Si", 0.2728, 0.2849, 0.4476], ["Si", 0.966, 0.4893, 0.4411], ["Si", 0.2617, 0.7694, 0.4401], ["Si", 0.4773, 0.9767, 0.4425], ["Si", 0.7645, 0.2649, 0.4365], ["Si", 0.4773, 0.4978, 0.4412], ["Si", 0.7678, 0.7811, 0.4422], ["Si", 0.1258, 0.3833, 0.4013], ["Si", 0.3707, 0.1313, 0.402], ["Si", 0.1261, 0.8764, 0.3942], ["Si", 0.3672, 0.627, 0.3955], ["Si", 0.6201, 0.3816, 0.3975], ["Si", 0.8753, 0.1221, 0.3957], ["Si", 0.6227, 0.88, 0.397], ["Si", 0.866, 0.6313, 0.3966], ["Si", 0.0041, 0.2519, 0.3537], ["Si", 0.2521, 0.0051, 0.3526], ["Si", 0.0002, 0.7482, 0.3517], ["Si", 0.2459, 0.4999, 0.3519], ["Si", 0.4987, 0.2492, 0.3537], ["Si", 0.7487, 0.0011, 0.3513], ["Si", 0.5007, 0.7491, 0.3524], ["Si", 0.7472, 0.5013, 0.3517], ["Si", 0.125, 0.125, 0.3074], ["Si", 0.375, 0.375, 0.3074], ["Si", 0.125, 0.625, 0.3074], ["Si", 0.375, 0.875, 0.3074], ["Si", 0.625, 0.125, 0.3074], ["Si", 0.875, 0.375, 0.3074], ["Si", 0.625, 0.625, 0.3074], ["Si", 0.875, 0.875, 0.3074], ["Si", 0.0, 0.0, 0.2635], ["Si", 0.25, 0.25, 0.2635], ["Si", 0.0, 0.5, 0.2635], ["Si", 0.25, 0.75, 0.2635], ["Si", 0.5, 0.0, 0.2635], ["Si", 0.75, 0.25, 0.2635], ["Si", 0.5, 0.5, 0.2635], ["Si", 0.75, 0.75, 0.2635], ["Si", 0.125, 0.375, 0.2196], ["Si", 0.375, 0.125, 0.2196], ["Si", 0.125, 0.875, 0.2196], ["Si", 0.375, 0.625, 0.2196], ["Si", 0.625, 0.375, 0.2196], ["Si", 0.875, 0.125, 0.2196], ["Si", 0.625, 0.875, 0.2196], ["Si", 0.875, 0.625, 0.2196], ["Si", 0.0, 0.25, 0.1757], ["Si", 0.25, 0.0, 0.1757], ["Si", 0.0, 0.75, 0.1757], ["Si", 0.25, 0.5, 0.1757], ["Si", 0.5, 0.25, 0.1757], ["Si", 0.75, 0.0, 0.1757], ["Si", 0.5, 0.75, 0.1757], ["Si", 0.75, 0.5, 0.1757], ["Si", 0.125, 0.125, 0.1317], ["Si", 0.375, 0.375, 0.1317], ["Si", 0.125, 0.625, 0.1317], ["Si", 0.375, 0.875, 0.1317], ["Si", 0.625, 0.125, 0.1317], ["Si", 0.875, 0.375, 0.1317], ["Si", 0.625, 0.625, 0.1317], ["Si", 0.875, 0.875, 0.1317], ["Si", 0.0033, 0.9956, 0.0868], ["Si", 0.2514, 0.2485, 0.0878], ["Si", 0.002, 0.4992, 0.0862], ["Si", 0.2507, 0.748, 0.0848], ["Si", 0.5001, 0.0002, 0.0877], ["Si", 0.7507, 0.2494, 0.0857], ["Si", 0.5026, 0.4972, 0.0854], ["Si", 0.7532, 0.7469, 0.0891], ["Si", 0.1239, 0.3675, 0.0426], ["Si", 0.3778, 0.1247, 0.0429], ["Si", 0.1279, 0.875, 0.0387], ["Si", 0.3747, 0.6196, 0.0396], ["Si", 0.6295, 0.3726, 0.0384], ["Si", 0.8749, 0.1181, 0.0431], ["Si", 0.6287, 0.8733, 0.0466], ["Si", 0.8781, 0.6291, 0.0428], ["Si", 0.0131, 0.2244, 0.9987], ["Si", 0.2336, 0.0281, 0.997], ["Si", 0.9804, 0.7683, 0.9954], ["Si", 0.2739, 0.46, 0.9982], ["Si", 0.4865, 0.2565, 0.9954], ["Si", 0.7692, 0.9714, 0.0007], ["Si", 0.5229, 0.7395, 0.0015], ["Si", 0.7355, 0.5286, 0.9982], ["Y", 0.5066, 0.9933, 0.9234], ["Y", 0.2203, 0.6993, 0.5552], ["O", 0.9628, 0.3343, 0.5727], ["O", 0.1552, 0.1399, 0.5793], ["O", 0.0245, 0.7019, 0.9507], ["O", 0.6346, 0.3639, 0.5487], ["O", 0.7431, 0.2267, 0.786], ["O", 0.0125, 0.0934, 0.8849], ["O", 0.5709, 0.3084, 0.8566], ["O", 0.796, 0.569, 0.5649], ["Y", 0.8238, 0.9669, 0.8986], ["Y", 0.1579, 0.0577, 0.7302], ["O", 0.2158, 0.3604, 0.6334], ["Y", 0.1301, 0.396, 0.6984], ["O", 0.7689, 0.7587, 0.7497], ["O", 0.0541, 0.8551, 0.5624], ["Y", 0.4215, 0.5962, 0.8126], ["O", 0.2517, 0.743, 0.7873], ["O", 0.0523, 0.0317, 0.4797], ["O", 0.3371, 0.4081, 0.8158], ["O", 0.2165, 0.2438, 0.4934], ["Y", 0.9161, 0.1343, 0.8187], ["O", 0.0295, 0.8192, 0.7198], ["O", 0.049, 0.5795, 0.6711], ["O", 0.9248, 0.6693, 0.8268], ["O", 0.5048, 0.7001, 0.6641], ["O", 0.8446, 0.4531, 0.7591], ["Y", 0.336, 0.5384, 0.6359], ["O", 0.8376, 0.4228, 0.8644], ["O", 0.3426, 0.9526, 0.7263], ["O", 0.1993, 0.7291, 0.4854], ["Y", 0.5285, 0.7894, 0.5211], ["O", 0.7453, 0.4494, 0.6512], ["O", 0.3947, 0.0286, 0.86], ["O", 0.66, 0.9224, 0.6906], ["O", 0.6309, 0.9431, 0.8687], ["O", 0.2456, 0.239, 0.8866], ["Y", 0.2583, 0.2261, 0.8133], ["O", 0.2096, 0.2561, 0.7423], ["O", 0.7661, 0.755, 0.8959], ["Y", 0.9138, 0.7017, 0.53], ["Y", 0.3246, 0.1773, 0.6288], ["O", 0.6169, 0.8347, 0.5853], ["O", 0.5645, 0.4506, 0.9265], ["O", 0.7213, 0.2239, 0.4844], ["O", 0.4108, 0.2552, 0.5678], ["Y", 0.8172, 0.3914, 0.5264], ["O", 0.2666, 0.502, 0.5622], ["O", 0.3326, 0.8831, 0.555], ["Y", 0.0001, 0.4812, 0.8111], ["O", 0.7931, 0.499, 0.9508], ["O", 0.2387, 0.734, 0.6355], ["O", 0.7229, 0.746, 0.4913], ["Y", 0.1671, 0.3317, 0.556], ["O", 0.8803, 0.9303, 0.8244], ["O", 0.9654, 0.3094, 0.6702], ["Y", 0.5808, 0.6394, 0.9108], ["O", 0.2986, 0.9881, 0.9513], ["Y", 0.928, 0.4888, 0.6215], ["Y", 0.6878, 0.4264, 0.8097], ["Y", 0.617, 0.3053, 0.6303], ["O", 0.6877, 0.1472, 0.5868], ["O", 0.8801, 0.8788, 0.9807], ["Y", 0.3794, 0.9194, 0.7952], ["O", 0.3874, 0.384, 0.4614], ["O", 0.0774, 0.557, 0.7528], ["O", 0.4537, 0.2629, 0.679], ["Y", 0.5204, 0.0774, 0.7123], ["O", 0.5323, 0.0017, 0.491], ["O", 0.7693, 0.1487, 0.8721], ["Y", 0.6568, 0.6257, 0.6203], ["Y", 0.8944, 0.6044, 0.8988], ["O", 0.9706, 0.54, 0.4912], ["O", 0.148, 0.8255, 0.8751], ["O", 0.0796, 0.5176, 0.8783], ["O", 0.1743, 0.0182, 0.8044], ["O", 0.6229, 0.6017, 0.8426], ["Y", 0.1993, 0.0197, 0.8879], ["Y", 0.5993, 0.1195, 0.8247], ["O", 0.9473, 0.2792, 0.9559], ["Y", 0.1987, 0.6908, 0.7212], ["Y", 0.4177, 0.8406, 0.6198], ["Y", 0.4616, 0.4652, 0.5446], ["O", 0.8367, 0.6952, 0.6525], ["O", 0.5145, 0.5758, 0.4843], ["Y", 0.5739, 0.1732, 0.5322], ["O", 0.9002, 0.9737, 0.6455], ["O", 0.5114, 0.4745, 0.6153], ["Y", 0.8966, 0.6212, 0.721], ["O", 0.1242, 0.1275, 0.9822], ["O", 0.0324, 0.6304, 0.5818], ["Y", 0.0585, 0.8196, 0.8137], ["O", 0.8681, 0.3728, 0.4514], ["O", 0.5426, 0.491, 0.7647], ["O", 0.5257, 0.1978, 0.9485], ["O", 0.5851, 0.9767, 0.7721], ["Y", 0.8227, 0.2696, 0.7212], ["O", 0.471, 0.0273, 0.6386], ["O", 0.3014, 0.5155, 0.7063], ["O", 0.1598, 0.096, 0.6633], ["Y", 0.1725, 0.9952, 0.5323], ["Y", 0.0604, 0.3043, 0.897], ["Y", 0.4111, 0.3612, 0.7408], ["Y", 0.8506, 0.9335, 0.7168], ["Y", 0.714, 0.3174, 0.9119], ["O", 0.4406, 0.181, 0.7751], ["Y", 0.7144, 0.7882, 0.8237], ["O", 0.4414, 0.6676, 0.5681], ["O", 0.7019, 0.0136, 0.9561], ["O", 0.6299, 0.6365, 0.9871], ["Y", 0.5802, 0.7732, 0.7261], ["Y", 0.4054, 0.3804, 0.8944], ["O", 0.4916, 0.7973, 0.9534], ["Y", 0.1993, 0.6513, 0.909], ["O", 0.3795, 0.8619, 0.4552], ["O", 0.3768, 0.3558, 0.9835], ["O", 0.8887, 0.8682, 0.4546], ["O", 0.0535, 0.2874, 0.824], ["Y", 0.0021, 0.15, 0.6271], ["O", 0.6966, 0.1709, 0.6812], ["O", 0.2228, 0.4932, 0.9509], ["O", 0.9442, 0.1003, 0.7419], ["Y", 0.6938, 0.9862, 0.6253], ["O", 0.5088, 0.763, 0.7909], ["O", 0.3853, 0.5975, 0.8839], ["Y", 0.0222, 0.7792, 0.633]]}, "definitions": "The barrier for holes is the channel's valence edge less the insulator's, and that for electrons is the insulator's conduction edge less the channel's. By our own rule, the glass's valence edge passes over one filled level for every 20 anions, which in oxides usually puts it 0.2 to 0.7 eV under the highest, and with nitrogen can put it further. Its conduction edge passes over up to as many empty levels that are spread over fewer than ten atoms.", "notes_on_the_results": {"caveats": ["Half or more of this design's stacks partly crystallised, so its mean barriers aren't those of a wholly amorphous insulator."]}, "run_times": ["r²SCAN and HSE06 on the channel's crystal in our DFT code (8 atoms): 26 s on 16 vCPUs (Intel Xeon).", "melt, quench and vibrations of the glass with PET-MAD, 6 runs (100 atoms): 794 to 1,457 s each on 4 vCPUs (AMD EPYC, Intel Xeon).", "r²SCAN relaxation of the glass in our DFT code, 6 runs (100 atoms): 71 to 793 s each on 16 vCPUs (AMD EPYC, Intel Xeon).", "levels of the glass in our DFT code, once with HSE06 and twice with dielectric-dependent PBE0, 6 runs (100 atoms): 268 to 374 s each on 16 vCPUs (AMD EPYC, Intel Xeon).", "melt and quench of the insulator on the channel with PET-MAD, 10 runs (214 atoms): 526 to 1,783 s each on 16 vCPUs (AMD EPYC, Intel Xeon).", "r²SCAN dynamics of the stack in our DFT code, 390 runs (214 atoms): 381 to 2,705 s each on 16 vCPUs (AMD EPYC, Intel Xeon).", "r²SCAN relaxation of the stack in our DFT code, 20 runs (214 atoms): 92 to 303 s each on 16 vCPUs (AMD EPYC, Intel Xeon)."]}